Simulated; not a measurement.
{"formula": "CsVO3", "space_group": "Pbcm", "property": "the gap and the moments in a hybrid functional", "method": {"name": "a hybrid functional, starting from the crystal as relaxed in r²SCAN", "program": "dft", "settings": {"hybrid": "r2SCANh"}, "run_in": "r²SCANh", "as_run": ["The DFT code calculated the crystal as relaxed in r²SCAN, with no atom moved, in r²SCANh, which has 10% exact exchange at every range, with the rest of exchange and correlation from r²SCAN."], "in_general": "Bands and any moments are made self-consistent in the hybrid from the ground state's magnetic order, with atoms held and without spin–orbit coupling. The less a crystal screens, the more exact exchange it needs. In our tests against 125 nonmagnetic solids' measured gaps, HSE06 was mostly nearer where PBE0 gave under 5 eV, which averaged 0.5 too wide. PBE0 was nearer above. Beyond 6.5 eV both fell short. The DFT code gives the levels and the moments, and our own scripts find the band edges among them."}, "notes": ["The DFT code calculated the crystal as relaxed in r²SCAN, with no atom moved, in r²SCANh, which has 10% exact exchange at every range, with the rest of exchange and correlation from r²SCAN."], "values": {"band_gap_by_r²SCANh_in_eV": 4.37}, "structure": {"cell": {"a": 5.458, "b": 12.305, "c": 5.783}, "sites": [["Cs", "4d", 0.0859, 0.0977, 0.25], ["V", "4d", 0.4494, 0.8279, 0.25], ["O", "4c", 0.4588, 0.25, 0], ["O", "4d", 0.1514, 0.8471, 0.25], ["O", "4d", 0.4102, 0.4451, 0.25]], "relaxed_in": "r²SCAN", "starting_structure": "a measured one from the Crystallography Open Database"}, "notes_on_the_results": {"notes": ["Band gap (r²SCANh): 4.37 eV, indirect, from a point near k = (0.5, 0, 0.36) to the zone-boundary point k = (0.5, 0, 0). The least direct gap is 4.40 eV, at the zone-boundary point k = (0.5, 0, 0). r²SCAN's own gap is 3.49 eV, and its least direct gap is 3.50 eV. Here k is in the reciprocal axes of the conventional cell."]}, "run_times": {"this_calculation": ["r²SCANh single point with band energies (20 atoms, 18 k-points, bands at 7 k-points): 53 s on 16 vCPUs (Intel Xeon)."]}}